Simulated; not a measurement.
{"formula": "AgZn2AlSe4", "space_group": "I-42m", "property": "point defect", "of": {"defect": "Mn on Zn's site"}, "method": {"name": "r²SCAN supercell at one k-point, searched from several starting structures in PBEsol, corrected for its size, and set against HSE06's band edges", "program": "VASP 6.6.1, with our DFT code for the band edges and the permittivity, and pydefect 0.10.1 for the correction", "known_error": "Twenty-nine levels of Ti to Cu, nearly all in tetrahedral semiconductors, were 0.2 eV from measured ones on average, but both in gaps of over 3.5 eV were 0.8 too high; formation energies were 0.5 eV off for Schottky and Frenkel pairs, nearly all in halides, and a like calculation of neutral oxygen vacancies was 0.8 eV off."}, "notes": ["Charges from +3 to −1 were calculated, in a supercell of 48 atoms whose images lie 10.8 Å apart. There, at one mean-value k-point, away from Γ, VASP relaxed 26 defect structures with PBEsol, and then, with r²SCAN, the best at each charge that the defect held. A relaxation stops, often at its first step in the second functional, once it is predicted to gain under 4 meV more in the first or 8 meV in the second, and that gain is counted. One that runs out of steps may have up to 50 meV left. The size correction (after Kumagai and Oba) uses a static permittivity of 9.0 to 9.3 by axis.", "The remaining notes are on the crystal's structure and ground state.", "r²SCAN puts Cu's and Ag's filled d levels too high, so such a compound's gap is typically 0.6 to 1.1 eV too narrow, and can close."], "caution": "Some of these results are doubtful; see the notes after them.", "structure": {"cell": {"a": 5.813, "c": 11.202}, "sites": [["Ag", "2a", 0, 0, 0], ["Zn", "4d", 0, 0.5, 0.25], ["Al", "2b", 0, 0, 0.5], ["Se", "8i", 0.2328, 0.2328, 0.3714]], "relaxed_in": "r²SCAN", "starting_structure": "a calculated one, made by putting other elements into a structure from the Materials Project or the Crystallography Open Database and relaxing it with the learned potential PET-OMat"}, "values": {"host_band_gap_eV": 2.21, "stable_charges": [0], "further_charges_may_be_stable": true, "transition_levels": [], "formation_energy_with_fermi_level_at_valence_band_top_eV": {"+2": 0.7, "0": -0.02}, "formation_energy_with_fermi_level_in_mid_gap_eV": -0.02, "growth_for_these_energies": {"favours_the_defect": "most", "chemical_potentials_from_elements_at_0_K_eV": {"Mn": -1.74, "Zn": -1.56}, "in_equilibrium_with": ["the phases into which the crystal would decompose, in its place", "solid ZnSe from the Materials Project", "solid MnSe from the Materials Project"]}, "unpaired_electrons": {"0": 5}}, "ground_state": {"method": "r²SCAN", "program": "our DFT code", "energy_above_hull_meV_per_atom": 10, "magnetic_order": "none"}, "notes_on_the_results": {"notes": ["Aligned by the mean electrostatic potential, HSE06's valence-band top lies 0.39 eV below r²SCAN's, and its conduction-band bottom 0.17 eV above r²SCAN's, whose gap is 1.65 eV with the supercell's settings. Unless it is said below, a deep level stays put while those edges move, so its depth changes by that edge's shift.", "The defect is neutral at every Fermi level, with no level in the gap. No positive state was found to be stable in the gap (though the crossing (+1/0) lies only 0.21 eV inside the valence band).", "At a charge of 0, with five unpaired electrons and 97% of the atoms' spin on one Mn, it has 4 Se at 2.54 Å, where Zn had 4 Se at 2.47 Å.", "These energies put the crystal 10 meV per atom above its competing phases of other formulas, which is within the functional's error, so it is taken as level with them, which narrows the chemical potentials' range or fixes them.", "Where Mn has a partly filled d or f shell, its levels are less sure, since r²SCAN misplaces such a shell. At a charge of +1 the defect misses being stable only because an empty level with a wide orbital is taken to move with the valence-band top. If that level is really the defect's own, the defect may turn positive in the gap after all.", "These numbers aren't settled, and are only for information. With the Fermi level at the valence-band top, the formation energy came out at 0.18 eV at a charge of +1.", "With the Fermi level at the valence-band top, the formation energy is 2.55 eV at a charge of +3. By these runs that charge is never stable, and in a larger cell the defect may not keep it.", "Elemental Mn is taken as antiferromagnetic, body-centred cubic δ-Mn. That came out below α-Mn, the real form at room temperature, in the collinear magnetic orders that we calculated. When neutral it costs about nothing, so it mixes freely with the host.", "At a charge of +2, where it isn't stable, the last carriers may be the band's own, which only so small a cell holds near the defect. Only the nearest neighbours are listed, so longer bonds may be left out."]}, "run_times": {"this_property": ["Our DFT code, r²SCAN single point (8 atoms, 75 k-points): 8 s on 4 vCPUs (Intel Xeon Platinum 8488C).", "Our DFT code, HSE06 single point with band energies (8 atoms, 75 k-points, bands at 3 k-points): 44 s on 16 vCPUs (Intel Xeon).", "Our DFT code, r²SCAN single point with band energies (8 atoms, 5×5×5 k-mesh, bands at 4 k-points): 10 s on 4 vCPUs (Intel Xeon).", "Our DFT code, r²SCAN DFPT Γ-point phonons, permittivity and Born charges with their ground state (8 atoms, 75 k-points, 7×7×7 k-mesh for the density and further k-points of its own for the field's response): 45 s on 16 vCPUs (AMD EPYC).", "pydefect, finite-size charge corrections, 27 runs: 1 to 2 s each on 4 vCPUs (AMD EPYC), summing to 51 s.", "Its runs, timed or not, include those on the perfect crystal, and any on an element, but not those behind its hull of competing phases."]}}